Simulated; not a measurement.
{"formula": "MgFe11O18", "space_group": "P1", "property": "effective masses", "method": {"name": "r²SCAN+U without spin–orbit coupling or phonons, as the bare bands' conductivity masses, averaged over each edge's carriers at 300 K", "program": "The DFT code and BoltzTraP2 26.3.1"}, "notes": ["A carrier's mass is the harmonic mean over directions.", "The distance to the next band is the least at one k-point, among the states within 0.1 eV of the edge.", "A density-of-states mass is that of one band with both spins which would hold as many carriers.", "The moments are held in their order, which a real crystal may have lost at 300 K. Another order, even of nearly the same energy, can halve or double a heavy mass.", "The calculated cell is nearly 3 copies of a smaller one. That folds the bands, so the next band can be the same one, brought from another wavevector.", "These masses can depend strongly on the U, and with the same U two codes differed by a quarter in one of our tests. Real carriers in such a crystal may hop as small polarons, which are left out.", "The remaining notes are on the crystal's structure and ground state.", "In our tests on oxides, the gap in r²SCAN with a U missed measured ones by 0.5 eV on average, and was about as often too wide as too narrow.", "r²SCAN+U can choose the wrong magnetic order, or give one to a crystal that really has none."], "caution": "Some of these results are doubtful; see the notes after them.", "values": {"electron_mass_mₑ": 6.0, "electron_masses_by_direction_mₑ": {"at 13° from [10−1]": 3.1, "at 15° from [111]": 8.0, "at 23° from [1−10]": 21}, "electron_density_of_states_mass_mₑ": 5.3, "effective_density_of_conduction_states_at_300_K_per_cm3": 3.1e+20, "distance_to_the_next_conduction_band_of_its_spin_eV": 2.17, "distance_to_the_conduction_bottom_of_the_other_spin_eV": 2.07, "hole_mass_mₑ": 3.6, "hole_masses_by_direction_mₑ": {"at 14° from [110]": 2.6, "at 18° from [011]": 3.5, "at 22° from [1−10]": 6.2}, "hole_density_of_states_mass_mₑ": 4.1, "effective_density_of_valence_states_at_300_K_per_cm3": 2.1e+20, "distance_to_the_next_valence_band_of_its_spin_eV": 0.0, "distance_to_the_valence_top_of_the_other_spin_eV": 0.13}, "structure": {"cell": {"a": 5.435, "b": 7.393, "c": 8.757, "alpha": 113.16, "beta": 105.23, "gamma": 95.92}, "sites": [["Mg", "1a", -0.0006, -0.0001, 0.0012], ["Fe", "1a", 0.2483, 0.8765, 0.3358], ["Fe", "1a", 0.2423, 0.3733, 0.3299], ["Fe", "1a", 0.3247, 0.832, 0.6662], ["Fe", "1a", 0.3252, 0.3314, 0.6641], ["Fe", "1a", 0.5708, 0.7136, 0.9989], ["Fe", "1a", 0.5758, 0.2027, 0.0005], ["Fe", "1a", 0.6652, 0.6664, 0.3336], ["Fe", "1a", 0.6672, 0.1693, 0.3342], ["Fe", "1a", 0.9099, 0.0433, 0.6693], ["Fe", "1a", 0.9057, 0.5467, 0.6672], ["Fe", "1a", 0.9884, 0.5062, 0.0021], ["O", "1a", 0.0141, 0.837, 0.7608], ["O", "1a", 0.0173, 0.8365, 0.4604], ["O", "1a", 0.2213, 0.5384, 0.5652], ["O", "1a", 0.212, 0.5423, 0.8744], ["O", "1a", 0.2511, 0.5669, 0.23], ["O", "1a", 0.3228, 0.1439, 0.7698], ["O", "1a", 0.3514, 0.1685, 0.4352], ["O", "1a", 0.3637, 0.1756, 0.1358], ["O", "1a", 0.5525, 0.8744, 0.5366], ["O", "1a", 0.5569, 0.8735, 0.2317], ["O", "1a", 0.5794, 0.9032, 0.8973], ["O", "1a", 0.6582, 0.4783, 0.4372], ["O", "1a", 0.6859, 0.4986, 0.0988], ["O", "1a", 0.6767, 0.508, 0.796], ["O", "1a", 0.889, 0.2226, 0.9017], ["O", "1a", 0.8926, 0.2054, 0.2057], ["O", "1a", 0.9152, 0.2358, 0.5668], ["O", "1a", 0.9877, 0.7921, 0.1021]], "relaxed_in": "r²SCAN+U (U = 2.5 eV on Fe)", "starting_structure": "a calculated one from the Alexandria database"}, "ground_state": {"method": "r²SCAN+U", "program": "dft", "energy_above_hull_meV_per_atom": 27, "magnetic_order": "ferrimagnetic"}, "notes_on_the_results": {"notes": ["The gap of these bands, 0.14 eV, is well under HSE06's, 0.94, but HSE06 can overstate the gaps of such compounds, so either may be the nearer.", "The real crystal may be a metal, without these band edges."], "on_the_method": {"known_error": "We have no test on magnets or on bands as narrow as its electrons' and holes', whose masses depend strongly on the functional and the U, and whose real carriers often hop as small polarons."}}, "run_times": {"this_property": ["r²SCAN+U single point with band energies, 6 runs (30 atoms, 140 k-points, spin-polarised): from 67 s (bands at 2 k-points) to 6.3 min (bands at 320 k-points) on 16 vCPUs, summing to 20 min.", "BoltzTraP2, band interpolation and Boltzmann transport (30 atoms, 11 bands, 618 irreducible k-points): 12 s on 4 vCPUs (AMD EPYC).", "Together these used 5.2 vCPU-hours."]}}